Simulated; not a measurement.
{"material": "amorphous SiO₂/largely crystalline HfO₂ with an oxide layer of 75% Sc and 25% Be", "family": "dipole layers between amorphous silica and largely crystalline hafnia", "design": {"dopant": "Be", "codopant": "Sc", "share": 75}, "added_cations_1e14_per_cm2": {"Be": 1.81, "Sc": 5.44}, "method": "Learned potentials made this structure. NEP89 quenched the two films, and PET-MAD relaxed them, and then, with every mass set to 25 u, melted the middle of the stack at 5000 K, held it at 3200 K for 4.5 ps, cooled it to 1400 K in 9 ps and then to 100 K, and relaxed it. r²SCAN at 500 eV (PAW, Γ point, dipole correction) then relaxed it for up to 12 steps, towards 0.12 eV/Å. Atoms tagged 0 stayed where the potentials put them, and those tagged 2 moved as one body. The undoped stacks' and crystalline oxides' values were calculated beforehand in the DFT code, with the same PAW files. A threshold shift is the vacuum step of a blank, which is the same stack with a layer of HfO₂, less this stack's.", "check_against_measurements": "This method missed its check: for six elements, differences between mean shifts were 0.32 V off, where 0.25 was allowed and predicting no change gives 0.44. That supports a large change's direction, and not its size. The other quantities are unchecked. No measured shift was compared for Be. Measured with Sc alone, in other stacks: −0.05 V for a whole film of its oxide, with fixed charge taken out (Adachi et al., ECS Transactions 11(4), 157, 2007).", "limits": "There is no silicon channel, gate metal or fixed charge, and the layer was put at the interface by hand. The potentials have no explicit long-range electrostatics. PET-MAD's energies favour large dipoles more than r²SCAN's do, so it probably exaggerates differences between layers. The slab's free faces can set its gap. The melt's height is fixed by an assumed volume for each oxide, which the added thickness mostly repeats.", "note": "This is one small glass. Its step scatters from glass to glass by 0.6 to 1.2 V, depending on the layer, so only the mean of many is a prediction. A state's shares are as the DFT code divides it among the atoms, and another division would give other shares.", "zero_of_the_shifts": "The blank only adds HfO₂ to HfO₂, which should shift nothing, yet its vacuum step lies 0.26 ± 0.05 V from that of the stack with no layer, for an unknown cause. So the zero of these shifts is unsure by about that much, and those from the blank were mostly more negative than the measured ones. This layer's mean shift is negative from the blank and positive from the stack with no layer, so the calculation doesn't show which way it moves a threshold.", "threshold_shift_of_all_cells_V": {"mean": -0.103, "standard_error": 0.061, "cells": 128, "mean_from_the_stack_with_no_layer": 0.162}, "r2SCAN": {"vacuum_step_hafnia_less_silica_eV": -1.646, "slab_gap_eV": 4.053, "highest_filled_state_shares": {"O": 0.94, "Si": 0.03, "Hf": 0.0, "Be": 0.0, "Sc": 0.02}, "lowest_empty_state_shares": {"O": 0.4, "Si": 0.0, "Hf": 0.6, "Be": 0.0, "Sc": 0.01}, "threshold_shift_V": 0.058, "largest_force_left_eV_per_angstrom": 0.043, "dopants": {"Be": {"effective_coordination_number": 3.32, "oxygen_bond_angstrom": 1.623, "share_of_its_oxygens_on_Si": 0.29, "share_of_its_oxygens_on_Hf": 0.71}, "Sc": {"effective_coordination_number": 5.09, "oxygen_bond_angstrom": 2.1, "share_of_its_oxygens_on_Si": 0.46, "share_of_its_oxygens_on_Hf": 0.62}}, "Si_O_Si_bridges": 42, "oxygens_on_one_Si": 12, "O_O_bonds": 0}, "structure_from_the_learned_potentials": {"cell_angstrom": [10.5, 10.5, 28.0], "elements": "O Si O O Si O O O O O O O Si Si O O Si Si O O Si O O O O O O Si Si O Si Si O Si Si Si O Si O O O Si Si O O O O O Si Si O O Si Si O O O O O O Si O O O O Si O O O O Si O O O O Hf O O Hf O O O O O O O Hf O O O O O O Hf O O O O Hf O O O Hf Hf O O Hf Hf O O O O O O O O Hf O Hf O Hf Hf O Hf O Hf O Hf O Hf Hf O Hf O O Hf O Hf Hf O O Hf O Hf O Be O O Sc Sc O O O O O Sc Sc O Sc Sc O Be O", "tags": "1110101000100111000001001001111110110001010111110001001000010100101100101222221122111122212121221122121111222111111212221222212121112121222112111111111111111111111", "positions_angstrom": [[2.078, 5.587, 10.1], [1.202, 6.709, 10.877], [0.256, 1.377, 9.97], [10.174, 3.996, 5.281], [5.949, 0.973, 11.872], [6.128, 1.006, 5.759], [5.827, 1.553, 10.354], [4.032, 7.667, 8.382], [0.287, 7.834, 7.597], [8.171, 8.088, 7.946], [2.092, 0.791, 13.408], [9.475, 1.37, 5.672], [5.433, 10.312, 6.653], [3.159, 4.488, 9.596], [9.683, 9.214, 9.895], [3.97, 9.115, 13.082], [9.619, 8.668, 8.346], [2.504, 10.096, 6.914], [2.319, 4.42, 5.659], [2.261, 8.677, 6.112], [0.765, 8.012, 6.052], [6.765, 6.88, 9.973], [1.303, 0.606, 6.542], [10.314, 9.224, 5.441], [6.89, 5.094, 11.725], [5.412, 8.695, 6.335], [7.575, 3.194, 5.583], [0.103, 3.544, 13.486], [1.314, 7.42, 13.952], [4.598, 5.015, 10.27], [4.97, 8.789, 11.733], [9.484, 0.338, 10.316], [10.28, 3.962, 9.798], [4.936, 7.294, 7.078], [5.784, 5.929, 10.944], [0.795, 2.838, 10.436], [6.409, 2.52, 7.885], [6.594, 1.3, 8.946], [6.242, 6.45, 7.525], [2.371, 3.1, 10.02], [8.523, 5.543, 8.505], [3.601, 0.24, 13.454], [10.264, 0.127, 6.326], [8.117, 0.959, 9.573], [4.093, 0.539, 14.964], [1.407, 6.653, 12.512], [5.122, 7.175, 11.852], [6.233, 9.797, 11.927], [9.132, 2.937, 5.989], [0.816, 5.0, 5.913], [6.099, 10.469, 8.136], [1.931, 8.032, 10.263], [6.217, 2.586, 6.26], [9.75, 4.507, 8.378], [10.113, 6.586, 10.686], [9.269, 3.171, 7.593], [0.504, 5.069, 7.511], [4.152, 6.164, 6.201], [0.719, 6.55, 5.349], [4.218, 9.244, 10.423], [3.755, 4.588, 6.432], [6.483, 5.88, 16.692], [2.544, 9.824, 8.507], [3.454, 4.271, 7.996], [9.518, 0.281, 11.927], [7.463, 6.754, 8.518], [6.879, 1.682, 12.968], [4.399, 1.078, 12.355], [3.888, 0.28, 6.512], [4.923, 3.544, 5.933], [3.143, 8.622, 9.376], [9.679, 10.195, 7.788], [0.697, 2.809, 17.852], [2.699, 2.321, 20.699], [10.474, 2.313, 20.894], [4.104, 7.562, 21.189], [2.732, 0.564, 22.65], [7.983, 0.565, 22.651], [7.815, 1.881, 14.721], [3.941, 0.589, 19.026], [10.467, 5.809, 20.898], [7.977, 4.064, 22.665], [1.033, 5.374, 17.665], [6.177, 1.965, 16.118], [5.482, 7.879, 14.991], [8.578, 7.531, 16.0], [9.35, 4.06, 21.19], [2.727, 4.061, 22.66], [0.293, 0.558, 22.709], [1.49, 7.843, 18.096], [2.691, 5.807, 20.702], [6.685, 7.575, 18.593], [7.941, 5.807, 20.704], [7.738, 5.709, 18.447], [7.95, 2.323, 20.704], [10.474, 9.308, 20.89], [6.574, 0.625, 18.526], [3.93, 7.592, 19.091], [1.441, 2.312, 22.282], [7.98, 7.56, 22.655], [9.634, 9.376, 17.349], [5.539, 7.567, 22.719], [5.312, 7.614, 17.049], [10.349, 0.819, 17.308], [1.422, 0.399, 18.548], [6.568, 3.887, 18.223], [4.103, 4.064, 21.189], [6.692, 2.315, 22.286], [5.22, 9.312, 20.898], [9.135, 4.038, 19.065], [9.079, 0.638, 19.099], [7.298, 3.982, 14.98], [9.176, 7.327, 18.928], [3.436, 4.088, 19.0], [3.964, 9.265, 17.07], [0.289, 7.561, 22.714], [5.725, 4.001, 16.217], [5.543, 0.564, 22.712], [9.355, 7.558, 21.186], [5.536, 4.064, 22.718], [7.878, 9.332, 18.432], [4.109, 0.565, 21.186], [2.728, 7.56, 22.657], [6.687, 5.813, 22.29], [5.224, 2.316, 20.896], [7.759, 2.266, 18.57], [5.217, 5.815, 20.903], [2.7, 9.332, 18.63], [2.698, 9.311, 20.701], [2.684, 5.966, 18.603], [10.259, 7.24, 17.143], [0.9, 0.866, 15.666], [1.44, 9.308, 22.282], [0.617, 6.56, 15.195], [7.95, 9.311, 20.702], [2.48, 2.265, 18.626], [0.286, 4.059, 22.716], [9.36, 0.56, 21.184], [6.69, 9.312, 22.284], [3.515, 1.998, 16.964], [8.08, 7.082, 13.532], [1.436, 5.808, 22.286], [9.197, 5.33, 17.009], [5.044, 0.527, 17.074], [2.886, 7.164, 14.48], [10.347, 4.235, 17.896], [3.758, 6.133, 16.921], [9.693, 2.304, 14.029], [2.464, 1.997, 15.164], [2.498, 5.33, 15.462], [0.686, 8.865, 13.881], [3.979, 4.016, 15.249], [9.612, 4.842, 13.404], [8.482, 10.45, 14.648], [6.59, 9.39, 16.751], [7.53, 8.652, 14.782], [10.457, 0.198, 13.656], [0.682, 3.122, 12.04], [8.482, 5.695, 15.02], [8.66, 6.004, 11.973], [1.363, 3.744, 14.535], [4.179, 7.949, 14.239], [8.727, 1.983, 16.818]]}, "structure_after_r2SCAN": {"cell_angstrom": [10.5, 10.5, 28.0], "elements": "O Si O O Si O O O O O O O Si Si O O Si Si O O Si O O O O O O Si Si O Si Si O Si Si Si O Si O O O Si Si O O O O O Si Si O O Si Si O O O O O O Si O O O O Si O O O O Si O O O O Hf O O Hf O O O O O O O Hf O O O O O O Hf O O O O Hf O O O Hf Hf O O Hf Hf O O O O O O O O Hf O Hf O Hf Hf O Hf O Hf O Hf O Hf Hf O Hf O O Hf O Hf Hf O O Hf O Hf O Be O O Sc Sc O O O O O Sc Sc O Sc Sc O Be O", "tags": "1110101000100111000001001001111110110001010111110001001000010100101100101222221122111122212121221122121111222111111212221222212121112121222112111111111111111111111", "positions_angstrom": [[2.044, 5.591, 9.989], [1.144, 6.694, 10.767], [0.245, 1.361, 9.938], [10.174, 3.996, 5.281], [5.858, 0.87, 11.823], [6.128, 1.006, 5.759], [5.796, 1.501, 10.331], [4.032, 7.667, 8.382], [0.287, 7.834, 7.597], [8.171, 8.088, 7.946], [2.002, 0.739, 13.265], [9.475, 1.37, 5.672], [5.433, 10.312, 6.653], [3.126, 4.473, 9.578], [9.677, 9.222, 9.886], [3.853, 9.003, 12.974], [9.619, 8.668, 8.346], [2.504, 10.096, 6.914], [2.319, 4.42, 5.659], [2.261, 8.677, 6.112], [0.765, 8.012, 6.052], [6.78, 6.825, 9.99], [1.303, 0.606, 6.542], [10.314, 9.224, 5.441], [6.847, 5.009, 11.706], [5.412, 8.695, 6.335], [7.575, 3.194, 5.583], [-0.107, 3.494, 13.415], [1.238, 7.356, 13.798], [4.558, 4.966, 10.264], [4.929, 8.706, 11.692], [9.46, 0.344, 10.27], [10.254, 3.959, 9.802], [4.936, 7.294, 7.078], [5.758, 5.858, 10.928], [0.757, 2.82, 10.424], [6.409, 2.52, 7.885], [6.594, 1.3, 8.946], [6.242, 6.45, 7.525], [2.337, 3.1, 10.037], [8.523, 5.543, 8.505], [3.481, 0.126, 13.331], [10.264, 0.127, 6.326], [8.112, 0.982, 9.528], [4.009, 0.403, 14.826], [1.288, 6.532, 12.394], [5.067, 7.102, 11.808], [6.19, 9.703, 11.938], [9.132, 2.937, 5.989], [0.816, 5.0, 5.913], [6.099, 10.469, 8.136], [1.931, 8.033, 10.257], [6.217, 2.586, 6.26], [9.75, 4.507, 8.378], [10.065, 6.615, 10.527], [9.269, 3.171, 7.593], [0.504, 5.069, 7.511], [4.152, 6.164, 6.201], [0.719, 6.55, 5.349], [4.233, 9.221, 10.368], [3.755, 4.588, 6.432], [6.333, 5.651, 16.448], [2.544, 9.824, 8.507], [3.454, 4.271, 7.996], [9.412, 0.298, 11.868], [7.463, 6.754, 8.518], [6.74, 1.584, 12.928], [4.298, 0.948, 12.231], [3.888, 0.28, 6.512], [4.923, 3.544, 5.933], [3.133, 8.613, 9.361], [9.679, 10.195, 7.788], [0.544, 2.592, 17.646], [2.508, 2.069, 20.445], [10.283, 2.06, 20.639], [3.913, 7.31, 20.935], [2.541, 0.312, 22.396], [7.792, 0.312, 22.396], [7.682, 1.773, 14.656], [3.756, 0.322, 18.788], [10.276, 5.557, 20.644], [7.786, 3.811, 22.41], [0.944, 5.103, 17.29], [6.067, 1.809, 16.155], [5.38, 7.683, 14.797], [8.323, 7.356, 15.858], [9.159, 3.807, 20.935], [2.536, 3.809, 22.405], [0.102, 0.306, 22.454], [1.312, 7.55, 17.906], [2.5, 5.555, 20.448], [6.515, 7.346, 18.357], [7.75, 5.555, 20.449], [7.586, 5.476, 18.216], [7.759, 2.071, 20.449], [10.283, 9.055, 20.636], [6.391, 0.348, 18.382], [3.758, 7.344, 18.838], [1.25, 2.06, 22.027], [7.789, 7.308, 22.4], [9.526, 9.142, 17.122], [5.348, 7.315, 22.465], [5.158, 7.39, 16.832], [10.176, 0.605, 17.075], [1.257, 0.152, 18.28], [6.37, 3.724, 18.089], [3.912, 3.811, 20.934], [6.501, 2.063, 22.032], [5.029, 9.06, 20.643], [8.98, 3.827, 18.801], [8.893, 0.409, 18.84], [6.963, 3.786, 14.822], [9.003, 7.104, 18.702], [3.27, 3.838, 18.774], [3.782, 9.016, 16.829], [0.098, 7.308, 22.46], [5.427, 3.8, 16.104], [5.352, 0.311, 22.457], [9.164, 7.306, 20.932], [5.345, 3.811, 22.464], [7.739, 9.08, 18.195], [3.918, 0.313, 20.931], [2.537, 7.308, 22.402], [6.496, 5.56, 22.035], [5.034, 2.064, 20.642], [7.507, 2.026, 18.316], [5.026, 5.563, 20.648], [2.502, 9.064, 18.377], [2.507, 9.059, 20.446], [2.518, 5.712, 18.361], [10.081, 7.022, 16.877], [0.773, 0.772, 15.474], [1.249, 9.056, 22.027], [0.502, 6.535, 15.025], [7.759, 9.058, 20.448], [2.301, 2.019, 18.397], [0.095, 3.807, 22.461], [9.169, 0.308, 20.93], [6.499, 9.06, 22.029], [3.41, 1.839, 16.786], [7.933, 7.041, 13.359], [1.245, 5.555, 22.031], [9.035, 5.124, 16.733], [4.87, 0.288, 16.912], [2.786, 7.035, 14.345], [10.181, 3.991, 17.604], [3.677, 5.824, 16.722], [9.497, 2.245, 13.929], [2.362, 1.953, 14.986], [2.266, 5.183, 15.3], [0.669, 8.814, 13.685], [3.708, 3.761, 15.048], [9.402, 4.783, 13.325], [8.399, 10.347, 14.58], [6.424, 9.213, 16.546], [7.389, 8.574, 14.61], [10.37, 0.135, 13.566], [0.58, 3.081, 12.014], [8.039, 5.558, 14.847], [8.606, 5.994, 11.836], [1.129, 3.658, 14.481], [4.073, 7.793, 14.066], [8.603, 1.855, 16.645]]}, "run_times": ["melt and quench of 2 cells with the learned potential PET-MAD, 64 runs (163 atoms): 2,626 to 5,977 s each on 4 vCPUs (AMD EPYC, Intel Xeon).", "r²SCAN relaxation, 128 runs (163 atoms): 97 to 1,027 s each on 16 vCPUs (AMD EPYC, Intel Xeon).", "HSE06 single point, 4 runs (163 atoms): 608 to 987 s each on 16 vCPUs (AMD EPYC, Intel Xeon)."]}